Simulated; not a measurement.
{"formula": "Y2IrIn8", "space_group": "P4/mmm", "property": "surface energy and work function", "of": {"face": "(1 0 0)", "terminations": ["5 In, with Y2IrIn3 at 2.31 Å beneath it as cut", "Y2IrIn3, with 5 In at 2.31 Å beneath it as cut"]}, "method": {"name": "r²SCAN on a slab", "program": "dft", "known_error": "In our r²SCAN tests, work functions were 0.2 eV too low on average and up to 0.7 (37 faces of 16 crystals), and five elements' mean surface energies within 21% of measurement; compounds' are untested."}, "notes": ["The surface stress is rough: in our test on one face of a metal, it went from 0.8 to 1.9 N/m with the mesh and the thickness.", "The cut breaks 17.9 In–In (3.21 to 3.28 Å), 14.3 Y–In (3.22 to 3.28 Å) and 3.6 Ir–In (2.75 Å) bonds per nm², for the two new faces together.", "The slab's two sides differ, so its energy and stress are their means, and any pair of numbers is in the order of the terminations.", "The slab is bare and stoichiometric. A learned potential (PET-OMat) chose its cut and starting positions, from which r²SCAN relaxed it, with its middle held. A reconstruction may have been missed, and no other thickness was tried.", "The values leave out spin–orbit coupling."], "values": {"mean_surface_energy_J_per_m2": 0.92, "work_function_eV": [4.35, 3.82], "mean_tensile_surface_stress_averaged_over_directions_N_per_m": 1.8, "outer_atoms_move_out_from_slab_middle_A": [{"In": 0.09}, {"Y": -0.08, "In": {"least": 0.01, "greatest": 0.29}, "Ir": -0.1}]}, "structure": {"cell": {"a": 4.624, "c": 12.094}, "sites": [["Y", "2g", 0, 0, 0.308], ["Ir", "1a", 0, 0, 0], ["In", "2e", 0, 0.5, 0.5], ["In", "2h", 0.5, 0.5, 0.3074], ["In", "4i", 0, 0.5, 0.1229]], "relaxed_in": "r²SCAN", "starting_structure": "a calculated one, made by putting other elements into a structure from the Materials Project or the Crystallography Open Database and relaxing it with the learned potential PET-OMat", "slab": {"atoms": 33, "thickness_A": 13.9, "surface_cell": {"a": 4.62, "b": 12.09, "gamma": 90.0}}}, "ground_state": {"method": "r²SCAN", "program": "dft", "energy_above_hull_meV_per_atom": 0, "magnetic_order": "none"}, "run_times": {"this_property": ["The learned potential PET-OMat, first guess at the structure, which DFT may not use (11 atoms): 8 s on 4 vCPUs (AMD EPYC).", "The learned potential PET-OMat, screening and relaxations of candidate slabs, 3 runs (at most 112 atoms): from 34 s (1 face) to 6.0 min (13 faces) on 16 vCPUs, summing to 7.2 min.", "r²SCAN relaxation in a fixed cell, 3 runs (cell with vacuum): from 21 s (11 atoms, 64 k-points, 5 steps) to 4.5 min (55 atoms, 18 k-points, 6 steps) on 16 vCPUs (Intel Xeon), summing to 5.7 min.", "r²SCAN single point, 5 runs: from 20 s (11 atoms, 864 k-points) to 3.4 min (55 atoms, 36 k-points, cell with vacuum) on 16 vCPUs (Intel Xeon), summing to 7.4 min.", "r²SCAN single point (11 atoms, 144 k-points, cell with vacuum): 44 s on 4 vCPUs (Intel Xeon).", "Together these used 5.5 vCPU-hours.", "These runs were for 3 cuts of its faces together."]}}